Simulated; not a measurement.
{"material": "amorphous C₅₅H₃₉Si₆ at 1.590 g/cm³", "family": "covalent amorphous films", "design": {"base": "C", "second": "H", "second_percent": 39, "third": "Si", "third_percent": 6, "fourth": null, "fourth_percent": 0, "packing": 65}, "nominal_atomic_percent": {"C": 55.0, "H": 39.0, "Si": 6.0}, "method": "One cell of this glass, which learned potentials quenched from the melt and DFT then relaxed. One cell's values scatter about the glass's. Springs hindered gas molecules from forming while it was hot, and where there is Si they also hinder any O from bonding to C or H. The density is an input. So fast a quench leaves far more dangling bonds than a real film has, and the composition may really crystallise or unmix. VASP then calculated the cells in r²SCAN+rVV10 at one k-point, without spin. A cell counts as relaxed if no force is over 0.15 eV/Å. A learned potential proposes how the ions follow a strain or a field, and directions in which it slides are pinned. That can leave one cell's modulus a fifth too high. The moduli are Voigt's averages, an upper bound. Neighbours are counted within 0.4 Å of the sum of their covalent radii but not across four-membered rings, and their means are over the atoms other than hydrogen. The mean bond length averages each kind of bond's median, and leaves out bonds to hydrogen. The formation energy is from the elements' crystals and molecules, whose runs had their own cutoff and k-meshes, with no correction. The electrons' responses are plain r²SCAN's. The spectrum is of independent electrons on a finer mesh, with the empty bands raised by HSE06's shift. The index is at 633 nm, from ε∞ in a finite field, with that spectrum's dispersion. A defect's absorption can pull a cell's index below √ε∞.", "check_against_measurements": {"summary": "Against measurements on deposited films, at their measured densities, this method's mean error, and its root-mean-square error in a change, were: Young's modulus 15% high and 31% (9 cases, and 4 with no value); index 31% high and 76% (10 cases, and 7 with no value); dielectric constant κ 4% low and 23% (13 cases, and 1 with no value). Over amorphous materials of all sorts, they were 1% high and 2% for 50 bond lengths, and 1% high and 13% for 53 coordination numbers. The index did no better than predicting no change. No formation energy or thermal conductivity was compared.", "properties": {"Young's modulus": {"bar": "missed, with an error in a change of 31%, against a bar of 22% and 143% for predicting no change", "least_change_taken_as_resolved": "37%"}, "dielectric constant κ": {"bar": "missed, with an error in a change of 23%, against a bar of 15% and 40% for predicting no change", "least_change_taken_as_resolved": "27%"}, "mean bond length": {"bar": "missed, with an error in a change of 2.7% among films, against a bar of 2% and 22% for predicting no change", "least_change_taken_as_resolved": "4%"}, "mean coordination number": {"bar": "missed, with an error in a change of 13% (15% among films), against a bar of 10% and 69% for predicting no change", "least_change_taken_as_resolved": "17%"}}, "failed": {"refractive index": "an error in a change of 76%, against a bar of 3.5% and 18% for predicting no change"}}, "atoms_in_the_cell": {"C": 77, "H": 54, "Si": 9}, "density_g_per_cm3": 1.59, "youngs_modulus_gpa": 59.796, "mean_coordination": 3.372, "mean_bond_length_angstrom": 1.567, "formation_energy_ev_per_atom": 0.113, "pressure_gpa": 0.374, "bulk_modulus_gpa": 38.529, "shear_modulus_gpa": 24.085, "failures": [], "structure_from_the_learned_potential": {"cubic_cell_side_angstrom": 10.877, "positions_angstrom": {"C": [[8.642, 8.757, 5.884], [0.165, 8.43, 5.27], [4.137, 5.568, 0.492], [3.363, 7.022, 2.884], [6.338, 7.795, 0.902], [2.801, 3.056, 1.539], [8.595, 5.985, 3.895], [1.623, 7.484, 7.135], [5.728, 0.627, 0.704], [0.337, 4.014, 8.703], [3.409, 6.853, 5.681], [0.644, 1.729, 7.662], [2.925, 0.334, 4.364], [7.139, 4.26, 6.578], [1.179, 2.937, 8.371], [3.869, 8.501, 7.458], [3.581, 1.137, 5.325], [4.956, 1.483, 5.159], [9.812, 9.465, 9.923], [4.298, 6.095, 4.938], [3.438, 9.139, 8.78], [4.914, 0.179, 3.075], [9.98, 8.611, 6.202], [1.207, 8.289, 3.044], [7.234, 5.632, 3.426], [9.374, 9.063, 8.582], [4.995, 5.351, 10.136], [9.095, 5.116, 7.71], [1.352, 1.372, 6.359], [10.694, 3.058, 1.166], [5.349, 8.406, 7.481], [6.818, 4.908, 2.366], [3.374, 2.467, 7.365], [5.651, 0.822, 4.083], [10.203, 4.295, 7.754], [1.278, 4.696, 3.551], [7.263, 8.697, 1.664], [6.23, 8.849, 6.562], [4.518, 4.334, 9.205], [6.934, 7.051, 10.596], [5.222, 3.95, 8.029], [8.095, 1.89, 9.385], [0.724, 7.012, 9.449], [6.67, 3.254, 5.751], [3.558, 10.825, 3.222], [10.443, 8.651, 7.635], [6.983, 5.477, 8.74], [3.12, 7.117, 7.151], [1.369, 7.96, 5.816], [0.621, 7.547, 8.063], [0.133, 8.613, 3.859], [8.318, 5.188, 6.379], [8.926, 4.839, 0.78], [4.253, 6.145, 3.505], [8.077, 9.141, 8.187], [5.559, 10.494, 1.851], [7.074, 0.625, 4.029], [6.889, 9.886, 2.188], [7.657, 10.64, 3.149], [8.378, 5.658, 8.808], [9.197, 5.239, 5.119], [3.249, 3.807, 9.423], [5.484, 2.52, 6.034], [2.602, 3.013, 8.474], [6.439, 4.57, 7.765], [7.648, 8.907, 6.857], [9.975, 4.019, 4.598], [9.675, 2.529, 4.896], [2.432, 7.591, 4.991], [7.783, 4.11, 1.487], [4.098, 3.279, 2.364], [6.2, 5.956, 9.86], [4.711, 2.94, 7.16], [2.379, 7.719, 3.622], [2.803, 1.643, 6.399], [10.189, 4.38, 0.585], [0.635, 4.202, 4.836]], "H": [[4.872, 9.728, 1.492], [3.019, 10.275, 2.46], [5.938, 7.098, 1.636], [2.364, 9.306, 8.838], [9.87, 4.072, 3.51], [2.327, 4.912, 3.726], [8.717, 10.446, 3.251], [0.258, 2.465, 0.354], [7.209, 3.622, 0.69], [0.874, 4.798, 5.716], [8.271, 1.244, 8.525], [7.036, 2.137, 9.431], [9.323, 5.9, 3.087], [7.345, 9.502, 8.9], [9.008, 9.89, 10.523], [4.839, 2.539, 2.07], [1.772, 7.182, 9.743], [3.939, 10.101, 8.903], [10.329, 3.739, 6.839], [7.175, 3.073, 4.815], [1.145, 0.318, 6.147], [3.725, 8.511, 9.627], [0.825, 0.885, 8.346], [7.129, 7.804, 9.823], [6.47, 6.125, 4.017], [9.076, 2.076, 4.116], [9.986, 5.928, 5.439], [9.228, 2.3, 5.862], [0.258, 9.518, 7.646], [8.334, 8.725, 4.846], [0.814, 5.601, 3.15], [2.849, 2.105, 0.996], [7.671, 1.045, 4.82], [3.426, 6.35, 7.861], [4.995, 5.426, 5.43], [5.483, 8.363, 0.534], [6.405, 1.433, 0.985], [3.571, 9.166, 6.641], [1.909, 0.003, 4.505], [5.894, 9.159, 5.575], [8.676, 2.804, 9.29], [10.102, 8.986, 3.402], [8.547, 7.039, 4.156], [3.926, 3.098, 3.429], [8.182, 3.291, 2.095], [6.153, 0.123, 10.711], [10.657, 10.16, 9.9], [10.442, 1.783, 7.544], [5.75, 8.014, 8.409], [4.77, 1.057, 0.409], [8.226, 8.281, 1.954], [7.861, 6.188, 6.412], [8.384, 1.367, 10.295], [9.854, 2.468, 1.536]], "Si": [[10.429, 7.847, 10.677], [1.27, 8.341, 1.207], [4.941, 4.954, 2.201], [1.205, 3.145, 2.501], [0.675, 2.314, 4.778], [2.646, 4.392, 0.185], [3.057, 6.961, 1.106], [0.597, 5.128, 10.178], [8.651, 6.314, 10.576]]}}, "structure_relaxed_by_dft": {"cubic_cell_side_angstrom": 10.877, "positions_angstrom": {"C": [[8.628, 8.836, 5.851], [0.152, 8.452, 5.274], [4.132, 5.578, 0.511], [3.336, 7.024, 2.885], [6.34, 7.809, 0.934], [2.799, 3.043, 1.561], [8.57, 6.057, 3.931], [1.579, 7.457, 7.149], [5.785, 0.671, 0.683], [0.325, 3.964, 8.731], [3.36, 6.81, 5.684], [0.663, 1.715, 7.636], [2.983, 0.305, 4.381], [7.162, 4.299, 6.597], [1.193, 2.92, 8.366], [3.849, 8.425, 7.462], [3.631, 1.123, 5.336], [5.003, 1.5, 5.162], [9.71, 9.38, 9.938], [4.269, 6.074, 4.946], [3.51, 9.012, 8.835], [4.957, 0.222, 3.062], [9.95, 8.626, 6.2], [1.203, 8.324, 3.038], [7.219, 5.668, 3.44], [9.285, 8.976, 8.589], [4.996, 5.353, 10.153], [9.116, 5.142, 7.746], [1.372, 1.366, 6.331], [10.701, 3.035, 1.19], [5.333, 8.321, 7.398], [6.823, 4.928, 2.382], [3.402, 2.447, 7.382], [5.695, 0.866, 4.068], [10.167, 4.251, 7.8], [1.281, 4.719, 3.564], [7.282, 8.719, 1.67], [6.182, 8.886, 6.513], [4.534, 4.335, 9.226], [6.939, 7.059, 10.635], [5.252, 3.949, 8.054], [8.034, 1.786, 9.167], [0.705, 6.988, 9.468], [6.694, 3.298, 5.762], [3.605, 10.832, 3.218], [10.386, 8.607, 7.651], [7.001, 5.496, 8.781], [3.07, 7.063, 7.161], [1.339, 7.96, 5.827], [0.575, 7.508, 8.075], [0.13, 8.644, 3.857], [8.331, 5.244, 6.413], [8.939, 4.828, 0.814], [4.232, 6.151, 3.51], [7.999, 9.103, 8.159], [5.604, 10.539, 1.83], [7.128, 0.674, 4.0], [6.93, 9.926, 2.165], [7.712, 10.695, 3.117], [8.401, 5.711, 8.852], [9.195, 5.309, 5.141], [3.27, 3.792, 9.44], [5.523, 2.532, 6.051], [2.619, 3.001, 8.483], [6.468, 4.582, 7.801], [7.603, 8.93, 6.808], [9.965, 4.087, 4.599], [9.68, 2.583, 4.896], [2.394, 7.572, 4.997], [7.783, 4.112, 1.509], [4.116, 3.262, 2.355], [6.206, 5.969, 9.893], [4.745, 2.935, 7.182], [2.357, 7.723, 3.629], [2.842, 1.617, 6.409], [10.194, 4.35, 0.606], [0.626, 4.248, 4.858]], "H": [[4.915, 9.778, 1.463], [3.073, 10.275, 2.452], [5.957, 7.115, 1.684], [2.437, 9.174, 8.96], [9.852, 4.153, 3.512], [2.338, 4.918, 3.738], [8.774, 10.488, 3.217], [0.262, 2.415, 0.39], [7.203, 3.648, 0.696], [0.852, 4.855, 5.739], [8.193, 1.289, 8.208], [6.969, 1.987, 9.289], [9.309, 6.018, 3.123], [7.252, 9.475, 8.855], [8.883, 9.769, 10.54], [4.866, 2.543, 2.02], [1.754, 7.164, 9.747], [4.017, 9.974, 8.968], [10.274, 3.696, 6.879], [7.195, 3.133, 4.817], [1.155, 0.311, 6.127], [3.854, 8.342, 9.633], [0.838, 0.872, 8.331], [7.135, 7.82, 9.866], [6.438, 6.164, 4.01], [9.088, 2.122, 4.108], [9.989, 6.002, 5.452], [9.207, 2.37, 5.858], [0.179, 9.5, 7.722], [8.351, 8.892, 4.804], [0.826, 5.624, 3.142], [2.821, 2.082, 1.023], [7.726, 1.079, 4.802], [3.367, 6.274, 7.858], [4.964, 5.398, 5.439], [5.473, 8.368, 0.568], [6.497, 1.457, 0.947], [3.51, 9.129, 6.692], [1.982, 10.812, 4.545], [5.814, 9.32, 5.581], [8.585, 2.726, 9.192], [10.1, 9.035, 3.404], [8.478, 7.105, 4.222], [3.978, 3.049, 3.423], [8.149, 3.27, 2.114], [6.182, 0.143, 10.687], [10.504, 10.141, 9.887], [10.457, 1.765, 7.515], [5.774, 7.798, 8.245], [4.832, 1.127, 0.396], [8.264, 8.31, 1.918], [7.873, 6.248, 6.455], [8.382, 1.139, 9.973], [9.855, 2.451, 1.573]], "Si": [[10.457, 7.837, 10.736], [1.324, 8.51, 1.184], [4.935, 4.96, 2.207], [1.208, 3.141, 2.537], [0.677, 2.359, 4.813], [2.649, 4.362, 0.192], [3.013, 6.961, 1.097], [0.592, 5.098, 10.19], [8.674, 6.321, 10.63]]}}, "run_times": ["melt and quenches on learned NEPs in LAMMPS, and an anneal on PET-MAD-S 1.6, 6 runs (138 to 140 atoms): 6,560 to 7,832 s each on 4 vCPUs (AMD EPYC).", "r²SCAN+rVV10 relaxation in VASP, 6 runs (138 to 140 atoms): 470 to 3,199 s each on 16 vCPUs (AMD EPYC, Intel Xeon).", "r²SCAN response to a field in VASP, with no result, 3 runs: 83 to 111 s each on 16 vCPUs (AMD EPYC).", "r²SCAN+rVV10 elastic constants in VASP, 5 runs (138 to 140 atoms): 638 to 1,659 s each on 16 vCPUs (AMD EPYC, Intel Xeon).", "HSE06 levels in VASP, 4 runs (138 to 139 atoms): 86 to 1,903 s each on 16 vCPUs (AMD EPYC, Intel Xeon).", "r²SCAN optical spectrum in VASP, 4 runs (138 to 139 atoms): 338 to 611 s each on 16 vCPUs (AMD EPYC, Intel Xeon).", "r²SCAN response to a field in VASP (138 atoms): 2,496 s on 16 vCPUs (AMD EPYC).", "a step, with no result: 9,269 s on 16 vCPUs (AMD EPYC).", "r²SCAN+rVV10 force constants in VASP (138 atoms): 681 s on 16 vCPUs (AMD EPYC).", "r²SCAN+rVV10 elastic constants in VASP, with no result: 698 s on 16 vCPUs (AMD EPYC)."]}